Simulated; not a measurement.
{"material": "amorphous Ge₁₃Se₅₁Te₃₆", "nominal_atomic_percent": {"Ge": 13.0, "Se": 51.0, "Te": 36.0}, "how_its_cells_were_made": "A learned potential (a NEP) cooled 6 melts of about 100 atoms (starting temperature 1200 K) at 0.7 K/ps, under 0.3 GPa, and another, PET-MAD, annealed them. VASP, in r²SCAN+rVV10 without spin, then relaxed each glass's atoms and volume at 0 K. The melts were cooled under a load, which was chosen to bring six trial glasses near their measured densities. So fast a quench leaves more disorder than a real glass has, and the composition may really crystallise or unmix.", "cell": "Number 3 of 6. One cell's values scatter about the glass's.", "atoms_in_the_cell": {"Ge": 13, "Se": 51, "Te": 36}, "structure": {"method": "A learned potential's quench, last relaxed in r²SCAN+rVV10 by our DFT code.", "cubic_cell_side_angstrom": 14.943, "positions_angstrom": {"Ge": [[7.93, 3.59, 0.0], [2.18, 14.89, 12.84], [2.27, 5.83, 14.79], [5.65, 5.73, 13.44], [6.38, 14.01, 4.22], [11.41, 3.29, 0.48], [1.26, 11.08, 3.49], [0.38, 1.74, 10.07], [6.48, 5.61, 6.08], [7.06, 8.7, 4.4], [0.35, 13.08, 5.71], [7.89, 7.18, 1.04], [1.93, 8.97, 1.28]], "Se": [[1.61, 13.53, 7.69], [1.5, 1.77, 3.68], [7.39, 5.01, 1.85], [3.35, 10.09, 2.83], [3.75, 1.21, 11.65], [3.93, 11.39, 8.45], [7.71, 0.05, 8.62], [4.5, 6.06, 11.4], [9.7, 12.01, 8.57], [6.83, 3.27, 5.8], [7.56, 7.2, 13.62], [9.58, 0.8, 11.95], [7.07, 6.45, 8.27], [11.21, 8.86, 5.06], [11.9, 11.41, 8.05], [0.31, 10.7, 5.64], [1.55, 7.34, 13.08], [14.86, 10.15, 1.78], [7.66, 14.7, 11.07], [5.46, 1.11, 3.27], [2.96, 8.99, 14.04], [3.22, 11.88, 14.85], [4.29, 9.49, 9.79], [6.42, 12.32, 2.48], [11.97, 11.37, 2.85], [6.27, 3.42, 13.28], [1.5, 3.77, 10.52], [1.66, 3.62, 14.39], [11.27, 14.17, 11.54], [8.54, 9.95, 8.56], [4.48, 6.21, 4.98], [0.02, 0.18, 11.84], [10.15, 3.0, 2.49], [13.33, 14.38, 5.62], [12.69, 5.33, 4.11], [6.4, 8.72, 2.08], [1.57, 4.09, 3.3], [1.36, 13.44, 3.55], [2.79, 12.56, 12.6], [8.21, 14.46, 5.5], [4.49, 5.88, 0.56], [9.92, 4.17, 13.79], [4.61, 12.84, 5.31], [12.06, 3.79, 10.98], [12.23, 1.13, 14.85], [8.26, 6.68, 4.84], [2.1, 0.45, 0.21], [1.26, 6.76, 1.82], [8.28, 10.6, 5.04], [10.52, 5.04, 9.73], [10.12, 7.76, 1.63]], "Te": [[6.15, 14.92, 14.19], [10.61, 0.23, 3.66], [8.42, 1.36, 1.24], [13.92, 4.39, 6.24], [3.6, 1.41, 5.04], [13.32, 7.89, 7.83], [12.95, 8.37, 10.56], [13.08, 0.49, 2.22], [12.86, 2.04, 9.24], [4.26, 13.99, 10.15], [11.14, 12.61, 13.6], [1.69, 5.02, 5.75], [6.34, 4.76, 10.0], [1.98, 6.93, 8.3], [13.12, 8.42, 13.96], [6.21, 11.35, 6.74], [9.11, 2.9, 9.06], [8.24, 9.22, 10.98], [4.11, 13.98, 1.17], [13.22, 7.74, 3.77], [13.69, 12.71, 14.61], [4.97, 8.77, 5.98], [13.24, 5.1, 0.68], [14.63, 10.64, 13.09], [10.8, 7.17, 6.89], [11.4, 12.68, 4.82], [8.73, 12.4, 1.33], [14.87, 5.41, 9.08], [14.44, 4.38, 13.24], [9.3, 3.22, 6.37], [10.64, 9.54, 14.77], [5.8, 10.35, 11.63], [7.41, 12.54, 13.85], [13.16, 11.16, 10.29], [1.58, 1.11, 7.8], [5.27, 0.84, 8.28]]}}, "density": {"method": "The volume that VASP's r²SCAN+rVV10 gave after the learned potential's quench.", "known_error": "It was about 4% under the measured density in 32 chalcogenide glasses and films.", "g_per_cm3": 4.76}, "thermal_conductivity": {"method": "Calculated by the harmonic theory of Allen and Feldman, in r²SCAN+rVV10 without spin, by our plane-wave PAW DFT code. That relaxed the cell's atoms again at its volume, to 0.003 eV/Å, and found its force constants by perturbation theory, at 300 eV and Γ. They were interpolated to 4×4×4 wavevectors. The long-ranged forces of the Born charges are left out in this cell, where the filled and empty levels at that k-point, which may be a defect's, lie within 0.5 eV, and the levels there are smeared by 0.05 eV. A mode's diffusivity sums its couplings to the others by the heat flux, and we gave that sum's delta function a Gaussian's standard deviation of 0.32 meV, which is four spacings of the lower half of the modes. The modes have Bose–Einstein statistics, and the structure is frozen at every temperature. Anharmonicity, the long free paths of sound waves, any electrons' heat and a film's interfaces are left out.", "known_error": "It usually reads low, and it failed its check on changes. For about 35 chalcogenide glasses and films at room temperature, it gave a median of about 0.75 of the measured value, and 0.6 to 1.15 for eight in ten. Most bulk selenides read about 0.7, as did Ge₂Sb₂Te₅, the best-measured film, while one laboratory's films and two Te-rich glasses mostly read high. It followed the changes among bulk Ge–Ga–Se glasses, but among like tellurides it did worse than assuming none. Other temperatures are unchecked, and many such glasses soften or crystallise below 600 K.", "at_300_k_w_per_m_k": 0.123, "along_x_y_and_z_at_300_k_w_per_m_k": [0.119, 0.123, 0.128], "by_temperature_w_per_m_k": {"100 K": 0.116, "150 K": 0.12, "200 K": 0.122, "250 K": 0.123, "300 K": 0.123, "400 K": 0.124, "500 K": 0.124, "600 K": 0.124}}, "run_times": ["r²SCAN+rVV10 relaxation, perturbation theory and Allen–Feldman sums in our DFT code (100 atoms): 2,836 s on 16 vCPUs (AMD EPYC)."]}